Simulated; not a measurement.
{"formula": "FeNbTe3", "space_group": "P2_1/m", "property": "magnetic ground state among collinear orders", "method": {"name": "r²SCAN+rVV10", "program": "dft", "known_error": "On insulators without a U in our tests, it told rightly whether a magnet has a net moment or is an antiferromagnet in 124 of 135, missed measured ordered moments by 0.4 μB on average, and gave an order to 9 of 22 that really have none. Its competing phases and elements may have used one too. Put on one zero, their energies agreed within 0.13 meV per atom in nine of ten, but about one magnetic run in fifty ended in another state."}, "notes": ["The moments are spins alone, and a site's is that within a sphere whose radius is about 0.4 of its atom's shortest bond.", "The values with spin–orbit coupling rest on a further run, with no atom moved and the spins started along c. All the others leave it out.", "r²SCAN's large moments can open a gap in a chalcogenide or pnictide of Fe, Co or Ni that is really a metal, as FeSe is, though a real gap may also be over twice as wide."], "caution": "Some of these results are doubtful; see the notes after them.", "structure": {"cell": {"a": 7.615, "b": 3.689, "c": 10.475, "beta": 114.43}, "sites": [["Fe", "2e", 0.0354, 0.25, 0.4036], ["Nb", "2e", 0.9625, 0.25, 0.8028], ["Te", "2e", 0.2291, 0.25, 0.6777], ["Te", "2e", 0.3239, 0.25, 0.3401], ["Te", "2e", 0.7813, 0.25, 0.9977]], "relaxed_in": "r²SCAN+rVV10", "starting_structure": "a calculated one, made by putting other elements into a structure from the Materials Project or the Crystallography Open Database and relaxing it with the learned potential PET-OMat"}, "values": {"magnetic_order": "antiferromagnetic", "kind_of_order_is_decided_in_this_method": true, "net_moment_μB_per_formula_unit": 0.0, "site_moments_μB": {"Fe": [2.85, -2.85], "Nb": [0.48, -0.48]}, "with_spin_orbit": {"sizes_of_spin_moments_μB": {"Fe": 2.85, "Nb": 0.47}}, "without_it_on_the_same_k_points": {"sizes_of_spin_moments_μB": {"Fe": 2.86, "Nb": 0.47}}, "list_of_orders": [{"order": "the ground state's order (spins opposed in all of the Fe–Fe pairs at 2.93 Å, all at 6.76 Å and all at 8.47 Å)", "energy_meV_per_magnetic_atom": -142}, {"order": "spins opposed in all of the Fe–Fe pairs at 2.93 Å, all at 6.76 Å and none at 8.47 Å", "energy_meV_per_magnetic_atom": -139}, {"order": "spins opposed in all of the Fe–Fe pairs at 2.93 Å, none at 6.76 Å and none at 8.47 Å", "energy_meV_per_magnetic_atom": -138}, {"order": "spins opposed in half of the Fe–Fe pairs at 2.93 Å, half at 6.76 Å and half at 8.47 Å (0.1 μB on Nb)", "energy_meV_per_magnetic_atom": -107}, {"order": "parallel spins on Fe with Nb opposed", "energy_meV_per_magnetic_atom": 0}]}, "ground_state": {"method": "r²SCAN+rVV10", "program": "dft", "energy_above_hull_meV_per_atom": 6}, "notes_on_the_results": {"notes": ["By their coarse meshes of k-points, the list's energies can be several meV off.", "Spins are opposed in all of the Fe–Fe pairs at 2.95 Å and in none at 3.69 Å. The spins form alternating (1 0 −2) layers, 2.3 to 2.7 Å apart.", "This is the lowest state found from 23 collinear starts. The list's distances and energies, per Fe, are from rougher runs with fewer k-points, on one structure close to the final one. With the two compared states relaxed and with the full k-points, this state lies 82 meV per Fe below the state whose large Fe spins are parallel. The list leaves out further states, from −4.0 up."]}}